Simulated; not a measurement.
{"formula": "ErPdCu4", "space_group": "F-43m", "property": "orbital make-up of the electronic states", "method": {"name": "r²SCAN, with Löwdin's projections of the states", "program": "our DFT code", "known_error": "In our tests on 61 crystals, our DFT code and VASP agreed within 0.05 eV on a centre and 1 point on a share nine times in ten, but another choice of orbitals often changes a share by 10 to 60% of itself, and typically moves a centre by 0.1 eV, or by 0.3 for an early metal's d and 0.7 for a metal's p."}, "notes": ["Our DFT code projects the states on free atoms' orbitals, made orthogonal by Löwdin's method, and our own script averages over energy, so counts and shares are approximate.", "A shell's centre is the mean energy of the middle 80% of its filled states, over all its element's atoms, and its marks are the means around their 10% and 90% points. Its count includes its share of the bonds, so a formally empty shell has one too.", "Energies are from the Fermi level, and states are counted down to −12 eV, or −17 for Er 5d. A shell may have gaps between its marks, so its centre is a mean and needn't be a level. Weight in a distant band can pull a mark far out, and the centre too.", "Densities of states are of both spins, and are converged to about 5%, except beside narrow peaks and in dips. Those at the Fermi level are averaged over about 0.1 eV, so beside a steep edge they take in its tail.", "The d shell of Er is wide enough to take in part of the neighbours' states, so its weight in the filled states and at the Fermi level can be too high.", "The remaining notes are on the crystal's structure and ground state.", "Er is calculated as trivalent, with its 4f electrons held in the core, so their moment and levels are left out. Its PAW file is pslibrary's, regenerated with an added f projector that was set by agreement with VASP."], "caution": "Some of these results are doubtful; see the notes after them.", "structure": {"cell": {"a": 6.969}, "sites": [["Er", "4a", 0, 0, 0], ["Pd", "4c", 0.25, 0.25, 0.25], ["Cu", "16e", 0.6241, 0.6241, 0.6241]], "relaxed_in": "r²SCAN", "starting_structure": "a calculated one from the Materials Project"}, "values": {"filled_shells": {"Er 5d": {"electrons_per_atom": 2.4, "centre_eV": -2.94, "lower_mark_eV": -5.5, "upper_mark_eV": -0.3}, "Pd 4d": {"electrons_per_atom": 9.4, "centre_eV": -2.83, "lower_mark_eV": -4.5, "upper_mark_eV": -1.6}, "Cu 3d": {"electrons_per_atom": 9.7, "centre_eV": -3.24, "lower_mark_eV": -4.5, "upper_mark_eV": -2.0}}, "states_at_the_fermi_level_per_eV_per_atom": 0.62, "mean_states_per_eV_per_atom_in_ranges_from_the_fermi_level": {"−1.5 to 0 eV": 0.37, "−0.3 to 0 eV": 0.44, "0 to 0.3 eV": 0.63, "0 to 1.5 eV": 0.33}, "shares_at_the_fermi_level_percent": {"Er 5d": 36, "Cu 3d": 19, "Pd 4d": 4, "the rest": 41}, "states_at_the_fermi_level_per_eV_per_atom_of_its_element": {"Er 5d": 1.35, "Pd 4d": 0.14, "Cu 3d": 0.17}}, "ground_state": {"method": "r²SCAN", "program": "our DFT code", "energy_above_hull_meV_per_atom": 0, "magnetic_order_without_4f_moments": "none"}, "notes_on_the_results": {"notes": ["Within 1.5 eV of the Fermi level the density of states, per eV and atom and averaged over about 0.1 eV, is highest (0.67) at +0.05 eV. It stays above half of that from −0.28 to +0.38 eV. Within 1.5 eV of the Fermi level it is lowest (0.038) at the upper end of that range.", "The rest of the states lies in shells that aren't named, such as most elements' outer s, or in no orbital, as between the atoms. At the Fermi level it is so large that the named shells are a poor description. Most metals' empty p shells aren't projected on, so their neighbours' counts and shares take in part of that weight.", "The remaining notes are on the crystal's structure and ground state.", "Learned potentials relaxed some other structures of this formula and put them higher, and DFT didn't calculate them, so one may still be lower."]}, "run_times": {"this_property": ["Our DFT code, r²SCAN single point with density of states (6 atoms, 9×9×9 k-mesh, 16×16×16 k-mesh for the density of states): 32 s on 4 vCPUs (AMD EPYC)."]}}